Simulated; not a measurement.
{"formula": "K4HF3", "space_group": "Pm-3m", "property": "spin–orbit splittings at the band edges", "method": {"name": "r²SCAN with spin–orbit coupling", "program": "dft", "known_error": "In our tests on 11 semiconductors with no atom heavier than tellurium, r²SCAN's split-off energies were typically 5% under the measured ones (in Carrier and Wei, arXiv:cond-mat/0403409), while its gaps are usually too narrow, and its spin splittings have had only one test against measurement (Sakano et al., arXiv:1205.3005)."}, "notes": ["The bands, and so the gap, were made self-consistent with spin–orbit coupling, with no atom moved.", "The crystal has an inversion, which with time reversal keeps every level twofold, so no band's spins are split.", "The remaining notes are on the crystal's structure and ground state.", "The gap in r²SCAN is typically 20 to 30% too narrow, by our tests."], "structure": {"cell": {"a": 5.374}, "sites": [["K", "1a", 0, 0, 0], ["K", "3c", 0, 0.5, 0.5], ["H", "1b", 0.5, 0.5, 0.5], ["F", "3d", 0.5, 0, 0]], "relaxed_in": "r²SCAN", "starting_structure": "a calculated one from the Alexandria database"}, "values": {"r²SCAN_gap_without_the_coupling_eV": 4.69, "r²SCAN_gap_with_the_coupling_eV": 4.69, "valence_top_at": "R", "conduction_bottom_at": "Γ", "valence_spin_splitting_meV": 0, "valence_spin_splitting_coefficient_α_eV_Å": 0, "conduction_spin_splitting_meV": 0, "conduction_spin_splitting_coefficient_α_eV_Å": 0}, "ground_state": {"method": "r²SCAN", "program": "dft", "energy_above_hull_meV_per_atom": 6, "magnetic_order": "none"}, "notes_on_the_results": {"notes": ["Without the coupling, neither edge is a threefold level that lies clear of the other bands, so no split-off energy is given."]}, "run_times": {"this_property": ["r²SCAN+SOC single point with band energies (8 atoms, 54 k-points, with a search for the band edges over many further k-points): 4 s on 16 vCPUs (AMD EPYC)."]}}